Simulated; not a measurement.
{"formula": "KHgBr2Cl", "space_group": "P2_1/m", "property": "refractive index and optical absorption", "method": {"name": "r²SCAN+rVV10 by independent particles, moved to HSE06's gap, without excitons, local fields, phonons or spin–orbit coupling", "program": "dft", "known_error": "In our tests on 54 crystals with direct gaps over 1.2 eV, it missed the refractive index measured below the gap by 3% on average, while Abbe numbers were about a quarter too high, and absorption near the edge was often only half the measured."}, "notes": ["Local fields would lower the index and the absorption most for light polarised perpendicular to its layers. In our tests on four layered semiconductors, that index less the one within the layers was 0.2 to 0.6 too high, so a large birefringence may be half the real one, and a small one many times too small or of the wrong sign. If p, d or f levels of Hg form a band edge, spin–orbit coupling mixes them, which can brighten a weak or forbidden transition, though not one that parity forbids, and can shrink the spread between polarisations.", "The onsets share the error of HSE06's gap. In our tests on 150 semiconductors to which it gave 1 to 4 eV, HSE06 missed the measured gap by 0.3 eV on average, and was up to about 1 eV too narrow in ionic ones.", "Coordinates of k are in the reciprocal axes of the conventional cell.", "The remaining notes are on the crystal's structure and ground state.", "The gap of a halide in r²SCAN+rVV10 is typically 25 to 35% too narrow, by our tests."], "caution": "Some of these results are doubtful; see the notes after them.", "structure": {"cell": {"a": 8.171, "b": 4.473, "c": 8.861, "beta": 103.49}, "sites": [["K", "2e", 0.2183, 0.25, 0.3165], ["Hg", "2e", 0.3382, 0.25, 0.8064], ["Br", "2e", 0.6533, 0.25, 0.9108], ["Br", "2e", 0.6614, 0.25, 0.4051], ["Cl", "2e", 0.0449, 0.25, 0.8045]], "relaxed_in": "r²SCAN+rVV10", "starting_structure": "a calculated one from the Alexandria database"}, "values": {"refractive_index_at_long_wavelengths": 1.87, "electronic_permittivity": 3.49, "refractive_index_at_589_nm": 1.92, "refractive_index_at_589_nm_by_polarisation": {"at 5° from c": 1.86, "along b": 1.88, "nearly perpendicular to the bc plane": 2.03}, "birefringence_at_long_wavelengths": 0.158, "birefringence_at_589_nm": 0.175, "abbe_number": 20, "onset_of_direct_absorption_at_1_per_μm_eV": 3.65, "onset_above_band_gap_eV": 0.3, "onset_of_direct_absorption_at_10_per_μm_eV": 4.24, "direct_absorption_at_589_nm_per_μm": 0, "efficiency_of_an_ideal_solar_cell_0.5_μm_thick_by_direct_absorption_percent": 0.6}, "ground_state": {"method": "r²SCAN+rVV10", "program": "dft", "energy_above_hull_meV_per_atom": 17, "magnetic_order": "none"}, "notes_on_the_results": {"notes": ["Every transition is moved up by 0.76 eV, which makes the least direct gap 3.62 eV, as in HSE06. The band gap in HSE06 is 3.35 eV, and without phonons nothing is absorbed between the two.", "The transition across r²SCAN+rVV10's least direct gap, at a point near k = (0.02, 0, −0.11), is weak: its Kane energy 2|p|²/m is 0.52 eV, as a mean over polarisations. The first transition at that point whose mean Kane energy is 1 eV or more lies 0.36 eV higher.", "Some polarisation reaches 1 per μm at 3.62 eV, and at 3.93 eV all of them do, a spread of 0.31 eV. The first polarisation lies at 16° from c and the last at 30° from a, 89° apart.", "Up to 11 eV, the mean ε₂, smoothed by 0.1 eV, has peaks of 2.5 at 4.9 eV, 2.7 at 6.1 eV and 3.9 at 8.9 eV.", "Spin–orbit coupling, which is left out, narrows the least direct gap by 0.07 eV, and may move the onsets by as much."]}, "run_times": {"this_property": ["HSE06 single point with band energies (10 atoms, 45 k-points, bands at 8 k-points): 17 s on 16 vCPUs (Intel Xeon).", "r²SCAN+rVV10 single point with independent-particle optics (10 atoms, 60 k-points, 30-point k-mesh for the optics, 105 bands, k·p interpolation between the k-points): 62 s on 4 vCPUs (Intel Xeon).", "r²SCAN+rVV10 single point with independent-particle optics (10 atoms, 60 k-points, 1 k-point for the optics, 23 empty bands): 37 s on 4 vCPUs (Intel Xeon).", "Together these used 11 vCPU-minutes."]}}